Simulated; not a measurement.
{"formula": "Na2BaMnI6", "space_group": "R3", "property": "relaxed structure and formation energy", "method": {"name": "r²SCAN+U+rVV10 (U = 1.7 eV on Mn)", "program": "our DFT code", "known_error": "On oxides and halides with a U in our tests, it missed measured formation enthalpies by 0.03 eV per atom and volumes by 2% on average. Its competing phases and elements may have used any of our builds. Put on one zero, their energies agreed within 0.13 meV per atom in nine of ten, but about one magnetic run in fifty ended in another state."}, "notes": ["A learned potential took the relaxation's first steps, and DFT finished it. No distortion of lower symmetry was looked for, except any that an order of spins or orbitals brings, so the crystal may be unstable against one.", "The values with spin–orbit coupling rest on a further run, with no atom moved and the spins started along c. All the others leave it out. In our tests on six compounds, our DFT code and VASP differed by 0.01 eV per atom on average in the coupling's effect on the formation energy.", "The hull is built from a list of measured and predicted phases of these elements, in the same method. Most of those were relaxed by a learned potential and then loosely by DFT, which in a few left the potential's cell as it was.", "The energies of the metals with a U, and of O₂, F₂ and Cl₂, each have a shift that is fitted to measured formation enthalpies.", "A label such as Na1 counts that element's sites, in the structure's order.", "The formation energy is relative to bcc Na, bcc Ba, Mn's fitted energy and solid I₂.", "Our list of phases has no other structure of this formula, so none was compared.", "Its gap is called direct or indirect in the zone of the magnetic cell, which is twice as large as the crystal's primitive cell and folds its bands.", "In our tests on five chlorides and bromides, the gap in r²SCAN with a U was up to 1.5 eV too narrow.", "With spin–orbit coupling a gap in r²SCAN+U+rVV10 is usually too narrow, so it needn't be nearer the real one than the gap without.", "r²SCAN+U+rVV10 can choose the wrong magnetic order, or give one to a crystal that really has none."], "caution": "Some of these results are doubtful; see the notes after them.", "structure": {"cell": {"a": 7.902, "c": 21.711}, "sites": [["Na", "3a", 0, 0, 0], ["Na", "3a", 0, 0, 0.4892], ["Ba", "3a", 0, 0, 0.1873], ["Mn", "3a", 0, 0, 0.6788], ["I", "9b", 0.0079, 0.3174, 0.7513], ["I", "9b", 0.0275, 0.7214, 0.5944]], "relaxed_in": "r²SCAN+U+rVV10 (U = 1.7 eV on Mn)", "before_relaxation": {"source": "a calculated one from the Alexandria database", "space_group": "R3", "cell": {"a": 8.068, "c": 21.926}, "sites": [["Na", "3a", 0, 0, 0], ["Na", "3a", 0, 0, 0.4911], ["Ba", "3a", 0, 0, 0.1915], ["Mn", "3a", 0, 0, 0.6843], ["I", "9b", 0.0157, 0.3154, 0.7558], ["I", "9b", 0.0161, 0.7213, 0.6006]]}}, "values": {"formation_energy_eV_per_atom": -1.396, "energy_above_hull_meV_per_atom": 75, "band_gap_eV": 3.75, "gap_is_direct": false, "least_direct_gap_eV": 3.78, "density_g_per_cm3": 4.24, "volume_Å3_per_atom": 39.14, "magnetic_order": "antiferromagnetic", "kind_of_order_is_decided_in_this_method": false, "net_moment_μB_per_formula_unit": 0.0, "formation_energy_with_spin_orbit_eV_per_atom": -1.38, "band_gap_with_spin_orbit_eV": 3.48, "dimensions_of_bonding": 3, "is_polar": true, "nearest_neighbours_Å": {"Mn–I": 2.94, "Na–I": 3.09, "Ba–I": 3.37}, "neighbours": {"Na1": "6 I (3 at 3.09 and 3 at 3.24 Å) [NaI₆ octahedron, angles 79 to 96°]", "Na2": "6 I (3 at 3.17 and 3 at 3.26 Å) [NaI₆ octahedron, angles 76 to 98°]", "Ba": "6 I (3 at 3.37 and 3 at 3.48 Å) [BaI₆ octahedron, angles 83 to 99°]", "Mn": "6 I (3 at 2.94 and 3 at 2.95 Å) [MnI₆ octahedron, angles 86 to 94°]", "I1": "1 Mn at 2.94 Å, 2 Na at 3.17 and 3.24 Å and 1 Ba at 3.48 Å", "I2": "1 Mn at 2.95 Å, 2 Na at 3.09 and 3.26 Å and 1 Ba at 3.37 Å"}, "lowest_mixture_of_other_formulas": [{"formula": "NaI", "space_group": "Fm-3m", "share_of_atoms": 0.4, "formation_energy_eV_per_atom": -1.472, "structure_is_from": "the Materials Project"}, {"formula": "MnI2", "space_group": "P-3m1", "share_of_atoms": 0.3, "formation_energy_eV_per_atom": -0.848, "structure_is_from": "the Materials Project"}, {"formula": "BaI2", "space_group": "Pnma", "share_of_atoms": 0.3, "formation_energy_eV_per_atom": -2.096, "structure_is_from": "the Materials Project"}], "energy_above_that_mixture_meV_per_atom": 75}, "notes_on_the_results": {"notes": ["Through its 6 I, Na1 shares a face with 1 Ba, edges with 3 Mn, and corners with 6 Na (Na–I–Na 125 to 141°) and 3 Ba. Through its 6 I, Na2 shares a face with 1 Mn, edges with 3 Ba, and corners with 6 Na (Na–I–Na 125 to 141°) and 3 Mn. Through its 6 I, Ba shares a face with 1 Na, edges with 3 Na, and corners with 3 Na and 6 Mn. Through its 6 I, Mn shares a face with 1 Na, edges with 3 Na, and corners with 3 Na and 6 Ba.", "The magnetic order is undecided, since the lowest states are too close to rank with confidence. The spins lie 7.9 Å or more apart and hardly couple, so they would be paramagnetic at all but the lowest temperatures.", "The gap depends on the order: in r²SCAN+U+rVV10 and on the same k-points, another state, with a net moment of 5.0 μB per formula unit, has a gap that is 0.06 eV narrower.", "Occupations of the d shells' natural orbitals, out of 1 for each spin, with U = 1.7 eV on Mn: Mn, majority 1.00 × 5 and minority 0.10 × 2, 0.02 × 3.", "Its band edges weren't searched for again with spin–orbit coupling, so its gap with that may be too wide."]}, "run_times": {"relaxation_and_ground_state": ["The learned potential PET-OMat, first guess at the structure, which DFT may not use (10 atoms): 12 s on 4 vCPUs (AMD EPYC).", "Our DFT code, r²SCAN+U+rVV10 single point, 3 runs (10 atoms, spin-polarised): from 18 s (16 k-points, light settings) to 22 s (32 k-points, light settings) on 4 vCPUs (Intel Xeon), summing to 60 s.", "Our DFT code, r²SCAN+U+rVV10 single point, 3 runs (20 atoms, spin-polarised, light settings): from 11 s (8 k-points) to 13 s (16 k-points) on 16 vCPUs (Intel Xeon), summing to 35 s.", "Our DFT code, r²SCAN+U+rVV10 relaxation, 3 runs (spin-polarised): from 15 s (10 atoms, 3×3×3 k-mesh, 6 steps) to 41 s (10 atoms, 100 k-points, 2 steps) on 16 vCPUs (Intel Xeon), summing to 85 s.", "Our DFT code, r²SCAN+U+rVV10 single point with band energies, 3 runs (20 atoms, spin-polarised): from 38 s (16 k-points, bands at 12 k-points) to 1.7 min (50 k-points, bands at 35 k-points) on 16 vCPUs (Intel Xeon), summing to 3.7 min.", "Our DFT code, r²SCAN+U+rVV10+SOC single point with band energies (20 atoms, 16 k-points, bands at 12 k-points): 92 s on 16 vCPUs (Intel Xeon).", "Together these used 2.0 vCPU-hours."]}}